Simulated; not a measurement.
{"formula": "C2H6MnO6P2", "space_group": "P-1", "property": "lattice thermal conductivity", "of": {"temperature_K": 600}, "method": {"name": "the phonons' Boltzmann equation with three-phonon, four-phonon and isotope scattering but none by spins, and wave-like tunnelling between branches, on forces from r²SCAN+rVV10", "program": "The DFT code, phono3py 4.13 and FourPhonon 1.3, with our own scripts for the force constants", "known_error": "In our tests near 300 K, some in PBEsol, crystals that were too anharmonic for this method or had imaginary modes came out at 0.3 to 4 times the measured value."}, "notes": ["The forces are those of the ferromagnetic state that was calculated, at 0 K. Heat that the spins carry is left out, and so is their scattering of phonons. That scattering would lower the lattice's part, above all where the spins are disordered. In our test at 300 K, MnF₂, MnO and MnTe, and NiO and Fe₂O₃ with a U, came out at 0.7 to 1.4 times their measured conductivities, but Cr₂O₃ at 3.4 times.", "An element's sites are numbered in the order in which the structure lists them.", "Wavevectors q are in the reciprocal axes of the conventional cell.", "The remaining notes are on the crystal's structure and ground state.", "Without a U, the gap in r²SCAN+rVV10 of a compound with moments on an open d shell can be several times too narrow.", "r²SCAN+rVV10 can choose the wrong magnetic order, or give one to a crystal that really has none."], "caution": "Some of these results are doubtful; see the notes after them.", "values": {"conductivity_W_per_m_K": null}, "structure": {"cell": {"a": 5.456, "b": 7.652, "c": 8.038, "alpha": 83.28, "beta": 75.62, "gamma": 80.56}, "sites": [["Mn", "2i", 0.2024, 0.2969, 0.4927], ["H", "2i", 0.0278, 0.8511, 0.7262], ["H", "2i", 0.1822, 0.3319, 0.9415], ["H", "2i", 0.2572, 0.4998, 0.0473], ["H", "2i", 0.2164, 0.9824, 0.0215], ["H", "2i", 0.2905, 0.6396, 0.3231], ["H", "2i", 0.4647, 0.8053, -0.0035], ["C", "2i", 0.1426, 0.4737, 0.9612], ["C", "2i", 0.4061, 0.9367, 0.0457], ["P", "2i", 0.2437, 0.588, 0.7525], ["P", "2i", 0.3664, 0.9111, 0.2758], ["O", "2i", 0.0916, 0.537, 0.6347], ["O", "2i", 0.1756, 0.7924, 0.7757], ["O", "2i", 0.1836, 0.7603, 0.333], ["O", "2i", 0.2145, 0.0809, 0.3486], ["O", "2i", 0.3854, 0.1563, 0.6745], ["O", "2i", 0.4667, 0.4503, 0.3085]], "relaxed_in": "r²SCAN+rVV10", "starting_structure": "a measured one from the Crystallography Open Database"}, "ground_state": {"method": "r²SCAN+rVV10", "program": "dft", "energy_above_hull_meV_per_atom": 34, "magnetic_order": "ferromagnetic", "kind_of_order_is_decided_in_this_method": false}, "notes_on_the_results": {"notes": ["The conductivity isn't settled, since the calculation gives its phonons a mean width of 13.5% of their frequencies, which is too wide for the method, whose limit is 8%. That width may be the method's error, since the crystal has stiff bonds, with phonons up to 3099 cm⁻¹, and where such bonds swing, as in a molecular ion, this method can overstate four-phonon scattering. Without four-phonon scattering, whose calculated rates are unsure once they are so high, the mean width would be 3.7%. The fitted force constants give no imaginary phonon.", "The solution itself came to 1.63 W/(m K), as a mean over directions. That and the figures below may be far off, and count as no values. In our tests, crystals that were too anharmonic mostly came out at 0.4 to 0.9 times their measured conductivities, but CuI at 4 times. The force constants were fitted to the forces in 142 randomly displaced supercells, with Born charges found by perturbation theory with PBEsol+U, on the crystal as relaxed in that, with a U of 3.9 eV on Mn.", "By direction, the solution came to 1.59 W/(m K) along a, 1.86 along b and 1.38 along c, and its principal values are 1.36, 1.49 and 2.05. The lowest lies 10° from c.", "The heat capacity is 3.08 MJ/(m³ K). In displacements as large as classical thermal motion's, the cubic forces are 21% of the harmonic ones. The strongest bonds set that figure, which says little of a loosely held atom. Over all the modes, most of which carry little heat, the phonons' widths are on average 13.5% of their frequencies, and would be 3.7% without four-phonon scattering. Four-phonon collisions make 38% of the scattering of those that carry the heat.", "Half of the heat is carried by phonons below 55 cm⁻¹, and nine tenths below 170, in a spectrum that reaches 3099 and whose widest gap runs from 1452 to 2883. Half is carried by free paths of over 7.6 nm, in modes that hold 0.40% of the heat capacity. Half is carried by phonons that are faster than 2.9 km/s, and half by those that live longer than 2.1 ps. These medians follow whichever modes still carry the heat, so more scattering can raise them.", "By frequency, in steps of 50 cm⁻¹ from zero, the shares of the heat are 41, 40, 8, 3, 1, 1, 0, 0, 0 and 1%, with 4% above 500. By branch, counted from the lowest at each wavevector, the first 6 carry 25, 33, 17, 4, 2 and 1%, and the other 96 together 17%.", "These are the 8 modes with the largest shares of the heat on this mesh of 175 wavevectors, each with its number of equivalent wavevectors, its frequency, speed and lifetime, and their joint share: branch 2 at q = (0, 1/5, 0), ×2, 32 cm⁻¹, 3.9 km/s, 6.2 ps, 4.3%; branch 3 at q = (1/7, 0, 0), ×2, 55 cm⁻¹, 5.7 km/s, 2.5 ps, 3.7%; branch 3 at q = (0, 0, 1/5), ×2, 56 cm⁻¹, 5.4 km/s, 2.4 ps, 3.0%; branch 1 at q = (0, 1/5, 0), ×2, 25 cm⁻¹, 3.2 km/s, 5.9 ps, 2.8%; branch 2 at q = (0, 1/5, 1/5), ×2, 43 cm⁻¹, 3.7 km/s, 4.8 ps, 2.7%; branch 2 at q = (1/7, 0, 1/5), ×2, 38 cm⁻¹, 3.3 km/s, 5.3 ps, 2.6%; branch 2 at q = (1/7, 1/5, 0), ×2, 40 cm⁻¹, 3.2 km/s, 5.6 ps, 2.5%; branch 3 at q = (0, 1/5, 0), ×2, 55 cm⁻¹, 5.6 km/s, 1.7 ps, 2.5%. The modes nearest Γ also stand for the longer waves that the mesh misses, so their shares, and those of the lowest frequencies, depend on the mesh. The four-phonon rates are sampled at random, so the lifetime and share of a mode that is scattered mostly that way can be far off.", "It would be 32% higher without four-phonon scattering, the same with one isotope of each element, and the same by relaxation times, which treat every collision as resisting the flow. Tunnelling between modes gives 63% of it, or 1.0 W/(m K), which is left out of the shares of the heat above. Our own correction for the longest sound waves, which phono3py's mesh samples poorly, gives 8% of the conductivity. In grains of 100 nm, whose walls scatter every phonon, it is 1.58 W/(m K), or 97% as much. That includes 1.0 W/(m K) of tunnelling, which was calculated again with the walls' scattering added to the modes' widths. Of the heat in those grains, tunnelling aside, half is carried below 56 cm⁻¹ and nine tenths below 182, and the lowest three branches carry 73%. With tunnelling, the conductivity within such a grain is 1.53 W/(m K) along a, 1.79 along b and 1.33 along c. Tunnelling isn't calculated again for the mean values without four-phonon scattering and with one isotope of each element, but is held at 1.0 W/(m K).", "By the fitted force constants, the lowest optical mode at Γ is 78 cm⁻¹, with 69% of its kinetic energy on O (20% on O5 and 18% on O3) and 20% on P (12% on P2); and the lowest mode of the waves that double the cell, at q = (0, 0, 1/2), is 38 cm⁻¹, with 47% of its kinetic energy on O, 26% on Mn and 24% on P (13% on P2 and 11% on P1). Under 40 cm⁻¹ the fit can be off by tens of cm⁻¹, and can hide a weak instability. A mode can be low because its atoms are heavy, so these shares needn't show which atom is held most loosely.", "At 600 K its phonons are strongly damped. Heat then also shifts their frequencies, which is left out, and can change the value by a third or more. The widths and the four-phonon share may be too high, and the conductivity too low, since the crystal has stiff bonds, with phonons up to 3099 cm⁻¹, and where such bonds swing, as in a molecular ion, this method can overstate four-phonon scattering. Hydrogen's zero-point motion is large, and its effect on the force constants is left out. In our test, r²SCAN gave LiH 1.5 times its measured conductivity, and NaH 3 times a pressed pellet's.", "A separate calculation of its harmonic spectrum, by frozen waves, found no imaginary mode at its own wavevectors.", "The remaining notes are on the crystal's structure and ground state.", "The magnetic order is undecided, since the lowest states are too close to rank with confidence.", "The gap depends on the order: in r²SCAN+rVV10 and on the same k-points, another state, with opposed spins and no net moment, has a gap that is 0.14 eV wider."]}, "run_times": {"this_property": ["Drawing of randomly displaced supercells: 8 s on 4 vCPUs (Intel Xeon).", "r²SCAN+rVV10 single point, 146 runs (spin-polarised): from 8 s (170 atoms, 1 k-point) to 69 s (170 atoms, 2×2×2 k-mesh) on 16 vCPUs, summing to 54 min.", "PBEsol+U single point, 2 runs (34 atoms, spin-polarised): 9 s (40 k-points) and 22 s (144 k-points) on 16 vCPUs (AMD EPYC).", "PBEsol+U relaxation (34 atoms, 40 k-points, spin-polarised, 8 steps): 23 s on 16 vCPUs (AMD EPYC).", "PBEsol+U single point with band energies, 3 runs (34 atoms, 144 k-points, spin-polarised): from 23 s (bands at 15 k-points) to 33 s (bands at 132 k-points) on 16 vCPUs (AMD EPYC), summing to 85 s.", "PBEsol+U DFPT permittivity and Born charges with their ground state (34 atoms, 40 k-points, further k-points of its own for the field's response, spin-polarised): 67 s on 16 vCPUs (AMD EPYC).", "phono3py and FourPhonon, phonon Boltzmann transport with three-phonon scattering and randomly sampled four-phonon processes, after a fit of force constants to given forces (34 atoms, 175 three-phonon q-points): 39 min on 32 vCPUs (AMD EPYC).", "Together these used 36 vCPU-hours."]}}